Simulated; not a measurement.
{"formula": "Y4ZrIr5", "space_group": "P4/mmm", "property": "optical response and colour of a metal", "method": {"name": "r²SCAN", "program": "dft", "known_error": "In our tests on 21 metals, its reflectance near 633 nm missed the measured one by 4 percentage points in the median, but by 19 to 28 in copper, TiN and AuAl₂, and in an earlier test by 38 in VN."}, "notes": ["The spectrum is that of independent particles, without local fields or spin–orbit coupling. The free electrons' damping isn't calculated, but taken as 0.1 eV. The transitions between bands are smeared by 0.1 eV, and their lifetimes, which would smooth peaks and dips, are left out.", "A reflectance is a flat surface's at normal incidence, and the colour is that of its mirror reflection in daylight. They and ε are means over polarisations. The film is free-standing and has that mean ε, and the sunlight is AM1.5G. The sphere is far smaller than the wavelength, and a value for a range is a mean over photon energy. The dip is the lowest clear local minimum from 390 to 750 nm, and its place is only rough.", "The lowest plasmon is taken as the first energy at which ε₁ rises through zero with an ε₂ under 2, or under 5 if that zero is sharp. The strongest peak of energy loss can lie far higher. Over 8 eV ε₁ often grazes zero, so the plasmon can be many eV wide, and another zero could have counted. Its energy hasn't been tested against measurement."], "values": {"unscreened_plasma_energy_of_free_electrons_eV": 4.2, "least_unscreened_plasma_energy_over_polarisations_eV": 3.37, "polarisation_of_plasmon_and_onset": "along c", "lowest_plasmon_eV": 11.74, "interband_onset_eV": null, "reflectance_percent": {"450 nm": 33, "550 nm": 49, "633 nm": 58, "650 nm": 60}, "permittivity_at_633_nm": {"ε1": -6.1, "ε2": 12}, "dip_in_reflectance": {"wavelength_nm": 450, "reflectance_percent": 33}, "interband_ε2": {"0.5 eV": 101, "0.75 eV": 63, "1 eV": 41, "1.25 eV": 27, "1.5 eV": 18, "2 eV": 11, "3 eV": 9.4, "5 eV": 12}, "plasmonic_quality_−ε1/ε2_at_633_nm": 0.51, "colour_CIELAB": {"L*": 75, "a*": 5, "b*": 18, "C*": 19}, "sunlight_absorbed_by_an_opaque_piece_percent": 39, "daylight_through_a_10_nm_film_percent": 41, "width_of_hyperbolic_range_eV": 0.0, "absorption_of_a_small_sphere_in_water_um2_per_um3": {"400 to 700 nm": 21, "700 to 1350 nm": 5.0}, "mean_interband_ε2_from_800_to_2500_nm": 45}, "structure": {"cell": {"a": 3.327, "c": 17.658}, "sites": [["Y", "2g", 0, 0, 0.1973], ["Y", "2g", 0, 0, 0.3991], ["Zr", "1a", 0, 0, 0], ["Ir", "1d", 0.5, 0.5, 0.5], ["Ir", "2h", 0.5, 0.5, 0.0873], ["Ir", "2h", 0.5, 0.5, 0.2961]], "relaxed_in": "r²SCAN", "starting_structure": "a calculated one from the Alexandria database"}, "ground_state": {"method": "r²SCAN", "program": "dft", "energy_above_hull_meV_per_atom": 19, "magnetic_order": "none"}, "notes_on_the_results": {"notes": ["The free electrons' plasma energy is 4.20 eV (3.4 across c and 5.5 along c). The plasmon is given for light polarised along c, where the crystal conducts best. That polarisation's ε₁ first rises through zero at 2.40 eV, but with an ε₂ of 6.7 that is too damped to count as a plasmon. The lowest zero that is sharp, or has little loss, is the plasmon at 11.74 eV.", "Up to 8 eV, the mean ε₂ of the transitions between bands has a local peak of 16 at 4.4 eV. For light polarised along c, the ε₂ of the transitions between bands is already over 1 at 0.3 eV, the lowest energy that is looked at, so no onset is given. A clear window, in which it stays under 1 just above the plasmon, is looked for only where the plasmon lies under 5 eV.", "At 633 nm, depending on the polarisation, it reflects 56% across c and 63% along c, a contrast of 7 points.", "Between 0.5 and 5 eV, a small sphere of it in water absorbs with its most prominent peak at 2.34 eV, where its cross-section for each volume is 30 μm² per μm³ and ε is −1.1 + 6.6i for the polarisation that absorbs most. By 5 eV that cross-section has risen further, to 42. The sphere's plasmon needs ε₁ near −3.5 and a small ε₂.", "From 4.47 eV to 4.57 eV, ε₁ is negative for one polarisation and positive for another, and that is the widest of several such stretches. But to count as hyperbolic it has to be larger in size than ε₂ in both, and no such range is 0.05 eV wide. Within that stretch it comes nearest at 4.53 eV, where ε is −0.41 + 14i across c and 0.49 + 15i along c."]}, "run_times": {"this_property": ["r²SCAN single point with independent-particle optics (10 atoms, 324 k-points, 162-point k-mesh for the optics, 179 bands, k·p interpolation between the k-points): 2.2 min on 4 vCPUs (AMD EPYC)."]}}